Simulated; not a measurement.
{"formula": "Ba2CuMgMo2F14", "space_group": "C2/c", "property": "band gap", "method": {"name": "HSE06, without phonons or spin–orbit coupling", "program": "dft", "known_error": "In our tests on 44 magnetic insulators of 3d metals, HSE06 missed the measured gap, mostly an edge of absorption, by 0.7 eV on average, and was usually too wide."}, "notes": ["An atomic sphere holds only a third to three quarters of a 4d or 5d ion's spin.", "Coordinates of k are in the reciprocal axes of the conventional cell.", "The remaining notes are on the crystal's structure and ground state.", "The gap in r²SCAN+U may be too narrow, but a U on Mo or W can also open a gap in a crystal that is really a metal.", "r²SCAN+U can choose the wrong magnetic order, or give one to a crystal that really has none."], "caution": "The crystal's structure or ground state is in some doubt; see the notes after the results.", "structure": {"cell": {"a": 14.247, "b": 5.208, "c": 14.923, "beta": 90.32}, "sites": [["Ba", "8f", 0.1816, 0.4161, 0.1215], ["Cu", "4a", 0, 0, 0], ["Mg", "4e", 0, 0.9465, 0.25], ["Mo", "8f", 0.1187, 0.4793, 0.3732], ["F", "8f", 0.0092, 0.3696, 0.6669], ["F", "8f", 0.0407, 0.0847, 0.1184], ["F", "8f", 0.0755, 0.3062, 0.4924], ["F", "8f", 0.1066, 0.1794, 0.2807], ["F", "8f", 0.1428, 0.2088, 0.9548], ["F", "8f", 0.1763, 0.3111, 0.7719], ["F", "8f", 0.2475, 0.1152, 0.5917]], "relaxed_in": "r²SCAN+U (U = 2.7 eV on Mo)", "starting_structure": "a calculated one from the Materials Project"}, "values": {"band_gap_eV": 2.38, "gap_type": "direct", "valence_top_at": "zone-boundary point k = (1, 0, 0)", "conduction_bottom_at": "zone-boundary point k = (1, 0, 0)", "least_direct_gap_eV": 2.38, "sizes_of_the_largest_moments_within_atomic_spheres_μB": {"Mo": 1.7, "Cu": 0.81}}, "ground_state": {"method": "r²SCAN+U", "program": "dft", "energy_above_hull_meV_per_atom": 38, "band_gap_eV": 1.34, "magnetic_order": "ferrimagnetic", "kind_of_order_is_decided_in_this_method": false}, "notes_on_the_results": {"notes": ["Both edges belong to the majority spin.", "The remaining notes are on the crystal's structure and ground state.", "The magnetic order is undecided, since the lowest states are too close to rank with confidence."]}, "run_times": {"this_property": ["HSE06 single point with band energies (40 atoms, 12 k-points, bands at 3 k-points, spin-polarised): 85 s on 32 vCPUs (Intel Xeon)."]}}